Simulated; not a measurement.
{"formula": "RbNaO", "space_group": "P4/nmm", "property": "Bader charges", "method": {"name": "r²SCAN, with Bader's analysis of the density", "program": "our DFT code", "known_error": "In our tests on over 100 crystals, our DFT code's and VASP's mean charges of an element differed by 0.01 e in the median, and by about 0.3 e at most, in perchlorates, where our DFT code's match a calculation with all the electrons."}, "notes": ["A Bader charge is not an oxidation state: in a salt it's usually smaller, and in an alloy it also counts how the atoms share the space.", "Our own script averages the atoms' charges, and gives any maximum of the density on a bond between two like atoms of a non-metal or metalloid to those atoms.", "The remaining notes are on the crystal's structure and ground state.", "The gap in r²SCAN is typically 20 to 30% too narrow, by our tests."], "caution": "The crystal's structure or ground state is in some doubt; see the notes after the results.", "values": {"mean_charges_e": {"Rb": 0.76, "Na": 0.82, "O": -1.58}, "mean_basin_volumes_Å3": {"Rb": 24.6, "Na": 8.2, "O": 20.5}}, "structure": {"origin_choice": 2, "cell": {"a": 4.05, "c": 6.498}, "sites": [["Rb", "2c", 0.25, 0.25, 0.357], ["Na", "2a", 0.75, 0.25, 0], ["O", "2c", 0.25, 0.25, 0.8063]], "relaxed_in": "r²SCAN", "starting_structure": "a calculated one from the Materials Project"}, "ground_state": {"method": "r²SCAN", "program": "our DFT code", "energy_above_hull_meV_per_atom": 0, "magnetic_order": "none"}, "notes_on_the_results": {"notes": ["The remaining notes are on the crystal's structure and ground state.", "Learned potentials relaxed some other structures of this formula and put them higher, and DFT didn't calculate them, so one may still be lower."]}, "run_times": {"this_property": ["Our DFT code, r²SCAN single point with Bader charges (6 atoms, 384 k-points): 5 s on 4 vCPUs (AMD EPYC)."]}}